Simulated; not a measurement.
{"formula": "Ga5P3Te2S", "space_group": "Pmm2", "property": "lattice thermal conductivity", "of": {"temperature_K": 600}, "method": {"name": "the phonons' Boltzmann equation with three-phonon, four-phonon and isotope scattering, and wave-like tunnelling between branches, on forces from r²SCAN", "program": "The DFT code, phono3py 4.13 and FourPhonon 1.3, with our own scripts for the force constants", "known_error": "In our test of r²SCAN near 300 K on 44 crystals that are bonded in three dimensions, it lay typically 13% above single crystals' measured values and 50% above polycrystals', and one in ten was off by a factor of 2."}, "notes": ["The crystal is taken as perfectly ordered, and any mixing of its elements on one kind of site, as in a solid solution, would usually lower the conductivity, and greatly if their masses differ widely.", "The conductivity is a mean over directions, for the perfect lattice as it is at 0 K, whether or not that survives to this temperature.", "The force constants were fitted to the forces in 128 randomly displaced supercells, with Born charges found by perturbation theory with r²SCAN.", "The strongest bonds set the cubic forces' share, which says little of a loosely held atom.", "The carriers' medians are weighted by the heat that each mode carries, and that of the free path needn't be the product of the other two. These medians follow whichever modes still carry the heat, so more scattering can raise them.", "Branches are counted from the lowest at each wavevector.", "The phonons' mesh has 825 wavevectors, and a listed mode's share of the heat is that of all its equivalent wavevectors together. The modes nearest Γ also stand for the longer waves that the mesh misses, so their shares, and those of the lowest frequencies, depend on the mesh. The four-phonon rates are sampled at random, so the lifetime and share of a mode that is scattered mostly that way can be far off.", "Tunnelling between branches is in the conductivity, and is left out of the shares of the heat and of the medians.", "An element's sites are numbered in the order in which the structure lists them.", "Wavevectors q are in the reciprocal axes of the conventional cell.", "The values leave out spin–orbit coupling."], "caution": "The crystal's structure or ground state is in some doubt; see the notes after the results.", "structure": {"cell": {"a": 3.966, "b": 11.694, "c": 5.599}, "sites": [["Ga", "1a", 0, 0, 0], ["Ga", "2g", 0, 0.3396, 0.0405], ["Ga", "2h", 0.5, 0.1565, 0.4978], ["P", "1c", 0.5, 0, 0.7597], ["P", "2g", 0, 0.1634, 0.2579], ["Te", "2h", 0.5, 0.3485, 0.7338], ["S", "1b", 0, 0.5, 0.2634]], "relaxed_in": "r²SCAN", "starting_structure": "a calculated one, made by putting other elements into a structure from the Materials Project or the Crystallography Open Database and relaxing it with the learned potential PET-OMat"}, "values": {"conductivity_W_per_m_K": 5.6, "conductivity_by_axis_W_per_m_K": {"a": 7.8, "b": 4.9, "c": 4.1}, "isotopically_pure_conductivity_W_per_m_K": 5.8, "conductivity_in_100_nm_grains_W_per_m_K": 3.3, "conductivity_by_axis_within_one_100_nm_grain_W_per_m_K": {"a": 4.9, "b": 3.0, "c": 2.2}, "frequency_below_which_heat_is_carried_in_100_nm_grains_cm-1": {"50%": 59, "90%": 124}, "percent_of_heat_by_the_lowest_three_branches_in_100_nm_grains": 56, "lattice_thermal_diffusivity_mm2_per_s": 3.3, "isochoric_heat_capacity_MJ_per_m3_K": 1.71, "heat_carriers": {"median_free_path_nm": 64, "median_speed_km_per_s": 2.2, "median_lifetime_ps": 26, "percent_of_heat_capacity_that_carries_half_the_heat": 1.1}, "frequency_below_which_heat_is_carried_cm-1": {"50%": 47, "90%": 101}, "percent_of_heat_by_frequency_cm-1": {"0 to 20": 9, "20 to 40": 32, "40 to 60": 26, "60 to 80": 17, "80 to 100": 6, "100 to 120": 4, "120 to 140": 2, "over 140": 4}, "percent_of_heat_by_branch": {"1": 25, "2": 23, "3": 21, "4": 7, "5": 7, "6": 3, "7 to 33": 14}, "modes_that_carry_the_most_heat": [{"branch": 3, "at": "q = (0, 0, 1/11)", "equivalent_wavevectors": 2, "frequency_cm-1": 24, "speed_km_per_s": 4.3, "lifetime_ps": 110, "percent_of_heat": 2.6}, {"branch": 3, "at": "q = (1/15, 0, 0)", "equivalent_wavevectors": 2, "frequency_cm-1": 28, "speed_km_per_s": 4.8, "lifetime_ps": 84, "percent_of_heat": 2.6}, {"branch": 1, "at": "q = (1/15, 1/5, 1/11)", "equivalent_wavevectors": 8, "frequency_cm-1": 22, "speed_km_per_s": 2.3, "lifetime_ps": 110, "percent_of_heat": 2.4}, {"branch": 2, "at": "q = (1/15, 0, 1/11)", "equivalent_wavevectors": 4, "frequency_cm-1": 20, "speed_km_per_s": 2.4, "lifetime_ps": 160, "percent_of_heat": 2.0}, {"branch": 3, "at": "q = (1/15, 1/5, 0)", "equivalent_wavevectors": 4, "frequency_cm-1": 35, "speed_km_per_s": 4.2, "lifetime_ps": 41, "percent_of_heat": 1.6}, {"branch": 3, "at": "q = (0, 1/5, 0)", "equivalent_wavevectors": 2, "frequency_cm-1": 31, "speed_km_per_s": 5.2, "lifetime_ps": 42, "percent_of_heat": 1.5}, {"branch": 3, "at": "q = (1/15, 0, 1/11)", "equivalent_wavevectors": 4, "frequency_cm-1": 39, "speed_km_per_s": 4.6, "lifetime_ps": 31, "percent_of_heat": 1.5}, {"branch": 3, "at": "q = (1/15, 1/5, 1/11)", "equivalent_wavevectors": 8, "frequency_cm-1": 43, "speed_km_per_s": 3.7, "lifetime_ps": 26, "percent_of_heat": 1.4}], "heat_capacity_weighted_anharmonic_linewidth_percent_of_frequency": 1.8, "cubic_forces_at_classical_thermal_displacements_percent_of_harmonic": 23, "four_phonon_percent_of_heat_carrying_phonons_scattering": 18, "tunnelling_percent_of_conductivity": 2}, "ground_state": {"method": "r²SCAN", "program": "dft", "energy_above_hull_meV_per_atom": 46, "magnetic_order": "none"}, "notes_on_the_results": {"notes": ["The conductivity would be 28% higher without four-phonon scattering, and 1% lower in the relaxation-time approximation.", "Our own correction for the longest sound waves, which phono3py's mesh samples poorly, gives 11% of the conductivity.", "The grains' walls are taken to scatter every phonon. The conductivity in grains includes 0.13 W/(m K) of tunnelling, which was calculated again with the walls' scattering added to the modes' widths. The values by axis within one grain include tunnelling.", "By the fitted force constants, the lowest optical mode at Γ is 45 cm⁻¹, moving the atoms mostly along a, with 57% of its kinetic energy on Te and 39% on Ga (31% on Ga2); and the lowest mode of the waves that double the cell, at q = (0, 1/2, 0), is 22 cm⁻¹, moving the atoms mostly along a, with 52% of its kinetic energy on Ga (23% on Ga3 and 16% on Ga2), 33% on Te and 15% on P (10% on P2). Under 40 cm⁻¹ the fit can be off by tens of cm⁻¹, and can hide a weak instability. A mode can be low because its atoms are heavy, so these shares needn't show which atom is held most loosely.", "A separate calculation of its harmonic spectrum, by frozen waves, found no imaginary mode at its own wavevectors.", "The remaining notes are on the crystal's structure and ground state.", "Without spin–orbit coupling, a narrow gap in r²SCAN of a compound of Sb, Te, Hg or Tl can be too wide as well as too narrow."]}, "run_times": {"this_property": ["Drawing of randomly displaced supercells: 2 s on 4 vCPUs (Intel Xeon).", "r²SCAN single point, 128 runs: from 8 s (33 atoms, 12 k-points) to 22 s (55 atoms, 2×2×2 k-mesh) on 16 vCPUs (AMD EPYC), summing to 27 min.", "r²SCAN single point, 4 runs (33 atoms, 10 k-points): 18 to 22 s each on 4 vCPUs (AMD EPYC), summing to 78 s.", "r²SCAN DFPT permittivity and Born charges with their ground state (11 atoms, 100 k-points, 650-point k-mesh for the density and further k-points of its own for the field's response): 2.0 min on 16 vCPUs (AMD EPYC).", "phono3py and FourPhonon, phonon Boltzmann transport with three-phonon scattering and randomly sampled four-phonon processes, after a fit of force constants to given forces (11 atoms, 825 three-phonon q-points): 3.8 min on 16 vCPUs (AMD EPYC).", "Together these used 8.9 vCPU-hours."]}}